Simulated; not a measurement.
{"material": "amorphous LaAlO₃", "defect": "Fe in place of Al", "method": "These results are calculated by density functional theory, in the hybrid HSE06 unless a key names another functional. The film is modelled by 6 periodic cells, with no surface, which were chosen from 8 for a low energy and a wide gap. First the learned potential PET-MAD-S 1.6 quenched them from the melt at about 60 K/ps, with springs to keep hot anions from pairing. r²SCAN then aged each by keeping whichever of over 100 local disturbances lowered it, and r²SCAN+rVV10 relaxed it to zero stress. Plain r²SCAN then relaxed its atoms once more. Each site is a random Al atom of a cell. The film only relaxes about the defect, and isn't melted or annealed with it, so an impurity that was there during growth may be bonded otherwise. Our plane-wave PAW DFT code relaxed each charge at fixed volume and spin, first in r²SCAN (500 eV) from distorted starts and from the neighbouring charges' structures, and then in HSE06 (450 eV) from the best of those, at the k-point (¼, ¼, ¼), with Γ too for the band edges. Spin–orbit coupling and zero-point motion are left out. Charged cells have Kumagai and Oba's correction, and vertical levels that of Gake et al., both in our own code, with the film's dielectric constants from perturbation theory in r²SCAN, at Γ in one to three of its cells.", "known_error": "In our tests, mostly on vacancies, H and main-group guests in oxides and nitrides, a site's thermodynamic level in HSE06 moved by 0.05 eV in VASP at the same structures (root mean square), by 0.2 in a cell four times as large, and by 0.2 with 60% more starts, which moved a mean of six sites by 0.1. Most hardly moved, and a few by 1 eV or more. Those starts moved HSE06's vertical levels by 0.4 eV, and formation energies in both HSE06 and r²SCAN by 0.2, apart from two sites in Si₃N₄. Where we compared them, HSE06's gaps of such cells lay from about 1.5 eV under measured ones (SiO₂ and AlN) to about 1 over (Nb₂O₅), so whether a level near an edge is in a real film's gap isn't settled.", "check_against_measurements": "In HSE06, eleven vertical levels in amorphous oxides were 0.9 eV from measured absorption, photoemission and detrapping energies (root mean square), which misses our bar of 0.6, though an absorption also has the attraction that these leave out. The error in a change was 1.2 eV, against 2.1 for predicting none. HSE06's thermodynamic levels in two silicate glasses failed against redox potentials in melts: under 80% of pairs were in order, and changes were worse than predicting none. A melt compensates each charge and these cells don't, and the errors follow the defect's charge, by about 1 eV for each unit.", "definitions": "A level is the Fermi level at which two relaxed charges are equal in energy, whatever barrier lies between them. A vertical level keeps the atoms of its first charge, and has no attraction between electron and hole. Each method's edges are its own highest filled and lowest empty levels of the same cell with nothing added. They can be tail states, and they and the film's own traps can lie on the miscoordinated atoms that a fast quench leaves. U is the level at which a charge gains an electron less that at which it loses one. It is given only at sites where every carrier is on or beside the defect, and the spin on the Fe changes in both steps with no bond between anions made or broken, so its mean needn't be the difference of the mean levels. A carrier counts as spread if under about half of it lies in a sphere of 15 atoms' volume. So small a cell can't hold a shallow, hydrogen-like state. A state with no unpaired electron is spin-restricted. Each method has its own state of each charge, which is the lowest that it found, except that one with a spread carrier has to be 0.7 eV lower to count, and one with a carrier trapped elsewhere 0.5 eV. Charges that weren't tried can be lower, as the film itself can trap further carriers. A bond is any contact within 0.45 Å of the covalent radii's sum that no third atom bridges at over 80°. Formation energies have the Fermi level at the method's own valence edge, and exchange atoms with bcc Fe and fcc Al. They leave out what the glass itself gained, where undoing the defect shows a gain. If the Fe held all the change, its formal valence would be the charge plus 3.", "charges_tried": ["+1", "0", "−1", "−2"], "sites": 6, "levels": [{"charges": "+1/0", "above_valence_edge_in_hse06_ev": {"mean": 0.86, "standard_deviation": 0.28, "sites": 6}, "below_conduction_edge_in_hse06_ev": {"mean": 4.41, "standard_deviation": 0.3, "sites": 6}, "above_valence_edge_by_site_in_hse06_ev": [0.46, 0.68, 0.77, 0.95, 1.26, 1.02], "above_valence_edge_in_r2scan_ev": {"mean": 0.7, "standard_deviation": 0.25, "sites": 6}}, {"charges": "0/−1", "above_valence_edge_in_hse06_ev": {"mean": 3.25, "standard_deviation": 0.22, "sites": 6}, "below_conduction_edge_in_hse06_ev": {"mean": 2.02, "standard_deviation": 0.24, "sites": 6}, "above_valence_edge_by_site_in_hse06_ev": [2.99, 3.24, 2.99, 3.42, 3.52, 3.31], "above_valence_edge_in_r2scan_ev": {"mean": 2.66, "standard_deviation": 0.2, "sites": 6}}, {"charges": "−1/−2", "above_valence_edge_in_hse06_ev": {"mean": 4.79, "standard_deviation": 0.28, "sites": 6}, "below_conduction_edge_in_hse06_ev": {"mean": 0.48, "standard_deviation": 0.28, "sites": 6}, "above_valence_edge_by_site_in_hse06_ev": [4.47, 4.53, 5.09, 4.81, 5.13, 4.71], "above_valence_edge_in_r2scan_ev": {"mean": 3.76, "standard_deviation": 0.25, "sites": 6}}], "vertical_levels": [{"from_charge": "+1", "to_charge": "0", "above_valence_edge_in_hse06_ev": {"mean": 2.37, "standard_deviation": 0.33, "sites": 6}, "below_conduction_edge_in_hse06_ev": {"mean": 2.9, "standard_deviation": 0.33, "sites": 6}, "above_valence_edge_by_site_in_hse06_ev": [1.83, 2.18, 2.38, 2.54, 2.76, 2.52]}, {"from_charge": "0", "to_charge": "+1", "above_valence_edge_in_hse06_ev": {"mean": -0.13, "standard_deviation": 0.11, "sites": 3}, "below_conduction_edge_in_hse06_ev": {"mean": 5.38, "standard_deviation": 0.16, "sites": 3}, "above_valence_edge_by_site_in_hse06_ev": [null, null, null, -0.15, -0.01, -0.22], "notes_on_hse06": ["At 3 of the 6 sites there is no value, as a carrier lay away from the defect, the orbital nearest the gap wasn't the defect's, the changed state wasn't found on it, or a calculation failed. The mean leaves such sites out.", "At 3 of the 6 sites it lies within the valence band."]}, {"from_charge": "0", "to_charge": "−1", "above_valence_edge_in_hse06_ev": {"mean": 4.67, "standard_deviation": 0.35, "sites": 6}, "below_conduction_edge_in_hse06_ev": {"mean": 0.6, "standard_deviation": 0.36, "sites": 6}, "above_valence_edge_by_site_in_hse06_ev": [4.33, 4.71, 4.2, 5.03, 5.05, 4.68]}, {"from_charge": "−1", "to_charge": "0", "above_valence_edge_in_hse06_ev": {"mean": 1.8, "standard_deviation": 0.19, "sites": 6}, "below_conduction_edge_in_hse06_ev": {"mean": 3.47, "standard_deviation": 0.25, "sites": 6}, "above_valence_edge_by_site_in_hse06_ev": [1.7, 1.78, 1.73, 1.56, 2.08, 1.96]}, {"from_charge": "−2", "to_charge": "−1", "above_valence_edge_in_hse06_ev": {"mean": 3.31, "standard_deviation": 0.21, "sites": 6}, "below_conduction_edge_in_hse06_ev": {"mean": 1.96, "standard_deviation": 0.19, "sites": 6}, "above_valence_edge_by_site_in_hse06_ev": [3.09, 3.35, 3.64, 3.32, 3.4, 3.06]}], "u_by_charge_in_hse06_ev": {"0": {"mean": 2.39, "standard_deviation": 0.15, "sites": 6}, "−1": {"mean": 1.54, "standard_deviation": 0.29, "sites": 6}}, "states_in_hse06": [{"charge": "+1", "sites_by_where_its_carriers_lie": {"on or beside the defect": 6}, "sites_where_it_is_the_lowest_of_the_charges_tried_somewhere_in_the_gap": 6, "sites_by_unpaired_electrons": {"4": 6}, "sites_by_element_with_most_spin": {"Fe": 6}, "spin_on_the_added_Fe_where_the_state_has_unpaired_electrons": {"mean": 3.41, "standard_deviation": 0.09, "sites": 6}, "bonds_of_the_added_Fe": {"O": {"mean_number": 4.5, "mean_length_angstrom": 1.82}, "La": {"mean_number": 0.2, "mean_length_angstrom": 3.83}}, "formation_energy_in_r2scan_ev": {"mean": 3.59, "standard_deviation": 0.27, "sites": 6}}, {"charge": "0", "sites_by_where_its_carriers_lie": {"on or beside the defect": 6}, "sites_where_it_is_the_lowest_of_the_charges_tried_somewhere_in_the_gap": 6, "sites_by_unpaired_electrons": {"5": 6}, "sites_by_element_with_most_spin": {"Fe": 6}, "spin_on_the_added_Fe_where_the_state_has_unpaired_electrons": {"mean": 4.18, "standard_deviation": 0.05, "sites": 6}, "bonds_of_the_added_Fe": {"O": {"mean_number": 4.3, "mean_length_angstrom": 1.9}}, "formation_energy_in_r2scan_ev": {"mean": 4.3, "standard_deviation": 0.09, "sites": 6}}, {"charge": "−1", "sites_by_where_its_carriers_lie": {"on or beside the defect": 6}, "sites_where_it_is_the_lowest_of_the_charges_tried_somewhere_in_the_gap": 6, "sites_by_unpaired_electrons": {"4": 6}, "sites_by_element_with_most_spin": {"Fe": 6}, "spin_on_the_added_Fe_where_the_state_has_unpaired_electrons": {"mean": 3.64, "standard_deviation": 0.02, "sites": 6}, "bonds_of_the_added_Fe": {"O": {"mean_number": 4.2, "mean_length_angstrom": 2.01}}, "formation_energy_in_r2scan_ev": {"mean": 6.96, "standard_deviation": 0.25, "sites": 6}}, {"charge": "−2", "sites_by_where_its_carriers_lie": {"on or beside the defect": 6}, "sites_where_it_is_the_lowest_of_the_charges_tried_somewhere_in_the_gap": 6, "sites_by_unpaired_electrons": {"3": 6}, "sites_by_element_with_most_spin": {"Fe": 6}, "spin_on_the_added_Fe_where_the_state_has_unpaired_electrons": {"mean": 3.18, "standard_deviation": 0.13, "sites": 6}, "bonds_of_the_added_Fe": {"O": {"mean_number": 3.7, "mean_length_angstrom": 2.04}, "La": {"mean_number": 0.7, "mean_length_angstrom": 3.49}}, "formation_energy_in_r2scan_ev": {"mean": 10.71, "standard_deviation": 0.41, "sites": 6}}], "film": {"cells": 6, "atoms_in_a_cell": {"Al": 21, "La": 21, "O": 63}, "atoms_of_all_its_cells_by_number_of_bonds_in_r2scan": {"Al": {"4": 109, "5": 17}, "La": {"5": 3, "6": 33, "7": 62, "8": 23, "9": 5}, "O": {"3": 127, "4": 239, "5": 12}}, "density_in_r2scan_rvv10_g_per_cm3": 4.96, "static_dielectric_constant_in_r2scan": 16.1, "electronic_dielectric_constant_in_r2scan": 3.51, "gap_in_hse06_ev": 5.27, "gap_in_r2scan_ev": 4.18, "cells_found_to_trap_one_hole_stably_with_nothing_added_in_hse06": "6 of 6", "level_of_that_hole_above_valence_edge_in_hse06_ev": {"mean": 0.91, "standard_deviation": 0.12, "sites": 6}, "cells_found_to_trap_one_electron_stably_with_nothing_added_in_hse06": "6 of 6", "level_of_that_electron_above_valence_edge_in_hse06_ev": {"mean": 4.81, "standard_deviation": 0.15, "sites": 6}}, "run_times": ["a batch of r²SCAN relaxations in our DFT code, 110 runs (105 atoms): 17 to 1,555 s each on 16 vCPUs (AMD EPYC).", "a batch of r²SCAN single points in our DFT code, 6 runs (105 atoms): 11 to 14 s each on 16 vCPUs (AMD EPYC).", "a batch of HSE06 relaxations in our DFT code, 41 runs (105 atoms): 78 to 2,430 s each on 16 vCPUs (AMD EPYC).", "a batch of HSE06 single points in our DFT code, 12 runs (105 atoms): 31 to 1,910 s each on 16 vCPUs (AMD EPYC)."]}